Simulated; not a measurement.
{"formula": "Ca2Ir2GaSn3", "space_group": "Cm", "property": "plasma frequency and Fermi velocity", "method": {"name": "r²SCAN", "program": "The DFT code and BoltzTraP2 26.3.1", "known_error": "In our tests on 28 metals, its plasma frequencies missed the measured ones by 13% in the median and were mostly too high, most of all in the magnets Fe and FeSn, at 1.7 and 2.6 times the measured."}, "notes": ["BoltzTraP2 interpolated the bands from 845 irreducible k-points. The sums over the Fermi surface are at 300 K, without spin–orbit coupling. The plasma frequency is Drude's, unscreened. All electrons are taken to have one mean free path λ, which isn't calculated. Correlations that make electrons heavier are left out."], "values": {"plasma_frequency_eV": 4.29, "rms_fermi_velocity_1e5_m_per_s": 6.15, "resistivity_times_mean_free_path_1e-16_ohm_m2": 17.3, "lowest_plasma_frequency_eV": 3.5, "highest_plasma_frequency_eV": 5.15, "resistivity_times_mean_free_path_along_best_axis_1e-16_ohm_m2": 12.4, "resistivity_times_mean_free_path_along_worst_axis_1e-16_ohm_m2": 22.8}, "structure": {"cell": {"a": 10.791, "b": 4.298, "c": 7.41, "beta": 90.12}, "sites": [["Ca", "2a", 0, 0, 0], ["Ca", "2a", 0.1358, 0, 0.5248], ["Ir", "2a", 0.2742, 0, 0.9953], ["Ir", "2a", 0.8502, 0, 0.5053], ["Ga", "2a", 0.7256, 0, 0.8061], ["Sn", "2a", 0.4177, 0, 0.2987], ["Sn", "2a", 0.4235, 0, 0.7067], ["Sn", "2a", 0.7066, 0, 0.2015]], "relaxed_in": "r²SCAN", "starting_structure": "a calculated one from the Open Quantum Materials Database"}, "ground_state": {"method": "r²SCAN", "program": "dft", "energy_above_hull_meV_per_atom": 10, "magnetic_order": "none"}, "notes_on_the_results": {"notes": ["The plasma frequency is 5.15 eV along b, 4.05 at 8° from c and 3.50 at 8° from the normal to the bc plane, with a root mean square of 4.29. On their own k-mesh, these sums have 0.40 states per eV and atom at the Fermi level.", "The resistivity times λ is 12.4 × 10⁻¹⁶ Ω m² along b, 20.3 at 10° from c and 22.8 at 10° from the normal to the bc plane, with a harmonic mean of 17.3."]}, "run_times": {"this_property": ["r²SCAN single point with band energies, 5 runs (8 atoms, 288 k-points): from 16 s (bands at 134 k-points) to 30 s (bands at 845 k-points) on 16 vCPUs (AMD EPYC), summing to 2.1 min.", "BoltzTraP2, band interpolation and Boltzmann transport, 3 runs (8 atoms): from 5 s (4 bands, 134 irreducible k-points) to 6 s (5 bands, 845 irreducible k-points) on 4 vCPUs (AMD EPYC), summing to 17 s.", "Together these used 35 vCPU-minutes."]}}